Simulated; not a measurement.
{"formula": "SeO2", "space_group": "P4_2/mbc", "property": "band gap", "method": {"name": "HSE06, without phonons or spin–orbit coupling, but for the values that name the coupling", "program": "dft"}, "structure": {"cell": {"a": 8.283, "c": 5.065}, "sites": [["Se", "8h", 0.1352, 0.207, 0], ["O", "8g", 0.3622, 0.8622, 0.25], ["O", "8h", 0.0586, 0.8278, 0]], "relaxed_in": "r²SCAN+rVV10", "starting_structure": "a calculated one from the Materials Project"}, "values": {"band_gap_eV": 5.07, "gap_type": "indirect", "valence_top_at": "Z", "conduction_bottom_at": "M", "least_direct_gap_eV": 5.34, "least_direct_gap_at": "Z", "band_gap_with_spin_orbit_eV": 5.06}, "ground_state": {"method": "r²SCAN+rVV10", "program": "dft", "energy_above_hull_meV_per_atom": 0, "band_gap_eV": 4.03, "magnetic_order": "none"}, "notes_on_the_results": {"notes": ["The gap with spin–orbit coupling is HSE06's, less the 0.01 eV that the coupling takes from the gap in r²SCAN on this structure.", "The remaining notes are on the crystal's structure and ground state.", "The crystal's relaxation began in space group Pbam with 24 atoms in the primitive cell, and ended within 0.03 Å of the higher symmetry of space group P4_2/mbc."], "on_the_method": {"known_error": "In our tests on crystals other than halides to which it gave 4 to 6 eV, HSE06 missed 14 measured band gaps by 0.4 eV on average, nearly always too narrow, and 28 edges of absorption by as much, either way."}}, "run_times": {"this_property": ["HSE06 single point with band energies (24 atoms, 16 k-points, bands at 1 k-point): 48 s on 16 vCPUs (AMD EPYC).", "r²SCAN single point (24 atoms, 24 k-points): 9 s on 4 vCPUs (AMD EPYC).", "r²SCAN single point (24 atoms, 128 k-points): 14 s on 16 vCPUs (AMD EPYC).", "r²SCAN single point with band energies (24 atoms, 24 k-points, bands at 55 k-points): 10 s on 16 vCPUs (AMD EPYC).", "r²SCAN single point with band energies, 2 runs (24 atoms, 24 k-points): 13 s (bands at 7 k-points) and 17 s (bands at 15 k-points) on 4 vCPUs (AMD EPYC).", "r²SCAN+SOC single point with band energies (24 atoms, 24 k-points, with a search for the band edges): 11 min on 16 vCPUs (AMD EPYC).", "Together these used 3.2 vCPU-hours.", "Of these, the runs added for a study of the band edges with spin–orbit coupling used 3.0 vCPU-hours."]}}